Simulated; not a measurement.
{"formula": "NbOF3", "space_group": "P4_2/mnm", "property": "spin–orbit splittings at the band edges", "method": {"name": "r²SCAN with spin–orbit coupling", "program": "dft", "known_error": "In our tests on 11 semiconductors with no atom heavier than tellurium, r²SCAN's split-off energies were typically 5% under the measured ones (in Carrier and Wei, arXiv:cond-mat/0403409), while its gaps are usually too narrow, and its spin splittings have had only one test against measurement (Sakano et al., arXiv:1205.3005)."}, "notes": ["The bands, and so the gap, were made self-consistent with spin–orbit coupling, with no atom moved.", "The crystal has an inversion, which with time reversal keeps every level twofold, so no band's spins are split.", "Coordinates of k are in the reciprocal axes of the conventional cell.", "The remaining notes are on the crystal's structure and ground state.", "In a wide-gap oxide of Ti, V, Nb, Ta, Mo or W, the gap in r²SCAN+rVV10 is typically 0 to 15% below the measured edge of absorption, by our tests."], "values": {"r²SCAN_gap_without_the_coupling_eV": 3.85, "r²SCAN_gap_with_the_coupling_eV": 3.85, "valence_top_at": "near k = (0.42, 0.42, 0.13)", "conduction_bottom_at": "Γ", "valence_spin_splitting_meV": 0, "valence_spin_splitting_coefficient_α_eV_Å": 0, "conduction_spin_splitting_meV": 0, "conduction_spin_splitting_coefficient_α_eV_Å": 0}, "structure": {"cell": {"a": 8.324, "c": 3.788}, "sites": [["Nb", "4f", 0.1461, 0.1461, 0], ["O", "4g", 0.3744, 0.6256, 0], ["F", "4g", 0.1042, 0.8958, 0], ["F", "8i", 0.1226, 0.3656, 0]], "relaxed_in": "r²SCAN+rVV10", "starting_structure": "a calculated one from the Materials Project"}, "ground_state": {"method": "r²SCAN+rVV10", "program": "dft", "energy_above_hull_meV_per_atom": 64, "magnetic_order": "none"}, "notes_on_the_results": {"notes": ["Without the coupling, neither edge is a threefold level that lies clear of the other bands, so no split-off energy is given.", "The remaining notes are on the crystal's structure and ground state.", "The crystal lies 64 meV per atom above another structure of this formula, one from our own calculations in space group Cmcm."]}, "run_times": {"this_property": ["r²SCAN single point, 2 runs (20 atoms): 5 s (32 k-points) and 20 s (160 k-points) on 4 vCPUs.", "r²SCAN single point with band energies, 3 runs (20 atoms, 32 k-points): from 16 s (bands at 26 k-points) to 22 s (bands at 29 k-points) on 4 vCPUs (Intel Xeon), summing to 58 s.", "r²SCAN+SOC single point with band energies (20 atoms, 32 k-points, with a search for the band edges over many further k-points): 18 s on 16 vCPUs (Intel Xeon).", "Together these used 10 vCPU-minutes."]}}